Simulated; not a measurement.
{"property": "formation energy and charge levels of a defect in a 2D semiconductor or insulator", "host": "monolayer MoSe₂ (2H)", "formula": "MoSe2", "defect": "Pt on a site of Se", "symbol": "Pt_Se", "series": ["Atoms on a site of Se, in monolayer MoSe₂, with what is put in changing", "Monolayers with Pt on the site of an anion, with the host changing"], "method": "Plane-wave PAW DFT in our DFT code, on a free-standing monolayer that repeats only in its plane, with no symmetry and no vibrations. r²SCAN+rVV10 made 63 rough relaxations in a cell of 48 sites at one k-point, from different sites, remade bonds, random moves and net spins, and from the lowest neutral shapes among 120 relaxations in the learned potential PET-MAD and in another. r²SCAN+rVV10 relaxed the lowest few at each charge in the main cell of 108 sites at Γ, and HSE06, which has no dispersion here, relaxed the lowest few of those, and each charge's shape at the next. r²SCAN+rVV10 also tried HSE06's lowest. rev-vdW-DF2 relaxed only r²SCAN+rVV10's lowest, or failing that HSE06's. Each of these three functionals has its own lattice, which is held. Forces were brought under 0.025 eV/Å. The charges from −2 to +2 were tried. The screened hybrid is a single point on HSE06's structure. It is r²SCAN with a share of exact exchange that follows the sheet's calculated screening, from 6% at short range to 100% at long range. Spin–orbit coupling is only in the values that name it, which are single points with any moment along the normal. Each listed charge's lowest state in the main cell was tested by our DFT code's search for lower electronic states. A charged cell is corrected to a lone defect by our own form of the dielectric-slab correction (after Komsa and others, Phys. Rev. X 4, 031044), with r²SCAN+rVV10's static polarisabilities and the far atoms' potentials.", "lab_check_and_known_error": "This kind missed its lab check for levels, sites and ionisation energies, and passed it for the type of doping. The levels were measured by tunnelling in Mo and W dichalcogenides on substrates, while these sheets are free, and are themselves uncertain by 0.1 to 0.35 eV. With spin–orbit shifts added, HSE06's one-electron levels missed 21 measured depths by 0.30 eV on average (14% of the gap, against a mark of 10%), mostly by being shallower, and ordered 87% of clearly different pairs rightly. Its charge transition levels missed 12 by 0.29 eV (15%), the screened hybrid's by 0.27 (14%), and both ordered only 55% rightly. HSE06 had the measured type of doping in 24 of 26 cases, and the site, shape or spin in 10 of 14, some of them measured on thicker crystals, and two hosts' ionisation energies missed by 3% on average. Before doubtful measurements were set aside those were 25 of 29, 10 of 15 and, for three hosts, 6%. No formation energy was checked against a measurement. In r²SCAN+rVV10, and mostly in Mo and W dichalcogenides, a cell about twice as large moved formation energies and levels by 0.02 eV on average (under 1% of the mean energy or gap), though a shallow carrier's can move by 0.2. In that functional VASP repeated 49 formation energies to 0.02 eV on average (0.7% of their mean size), and 99 levels to under 0.01 eV (0.3% of the gap). In 59 cases from across this kind, a search with three times the starts found an HSE06 state that was over 0.1 eV lower (4% of a typical gap) at 10 of 195 charges, by up to 0.85 eV, though at none in a Mo or W dichalcogenide.", "definitions": "A defect counts as named while its guests stay near their sites and no other atom leaves its own by most of a bond. Other defects of the same atoms, such as swaps, weren't searched in full. Charge transition levels are thermodynamic, between the lowest shapes and spins found at each charge, and include the weakly screened energy of charging a sheet in vacuum. Of the band gaps, only the screened hybrid's and G₀W₀'s have that energy too, so a level just beyond another method's edge (a negative depth) can be inside a free sheet's gap. The screened hybrid's depths can be a few tenths of an eV too large, as its gap is mostly wider than G₀W₀'s and lacks spin–orbit coupling. A substrate or a dielectric would narrow the gap, and make donors and acceptors shallower. A carrier spreads over the cell if its mean weight on the outer half of the atoms is over 60% of that on all. A charge that is only such a carrier isn't counted, and a method that doesn't hold a charge has no value for its levels. A defect that is positive at mid-gap acts as a donor, and one that is negative as an acceptor, while a neutral one may still be a deep trap. There two charges are given where a level lies within 0.1 eV, and a neutral defect's spread carrier counts as given up. The screening length is 2π times the in-plane polarisability. One-electron levels are Kohn–Sham eigenvalues above that method's valence band, aligned by the far atoms with no charge correction. They're among the ten bands on either side of the last filled one, less those that spread over the cell. Without spin or spin–orbit coupling each holds two electrons. HSE06's solid reservoirs have r²SCAN+rVV10's cells, which are scaled to its own minimum unless they hold layers, chains or molecules. In a limit that is rich in one of the host's elements, the monolayer sets the other's, and no further compound is considered. A method in which the monolayer is unstable against its elements has no such limits. Heights count from the bent sheet, and nearest atoms are in Å from the defect's middle, with z along the normal. Moments are Hirshfeld's. A small v is a vacancy.", "notes": ["HSE06 suits metals poorly, so its formation energies that rest on metallic Pt are less sure, though the levels don't rest on that. In HSE06, r²SCAN+rVV10 and rev-vdW-DF2 that metal has a cohesion of about 4.9, 6.1 and 5.9 eV an atom.", "At the charge +2, HSE06 didn't hold a further hole at the defect.", "In r²SCAN+rVV10 the level to the charge -2 lies well inside the conduction band, and isn't listed.", "In the screened hybrid the charge +1 is stable over less than 0.15 eV, which is within the method's error.", "In HSE06 the charge -1 is stable over less than 0.15 eV, which is within the method's error."], "host_values": {"lattice_constants_Å": {"HSE06": [3.281], "r²SCAN+rVV10": [3.304], "rev-vdW-DF2": [3.304]}, "bonds_in_HSE06_Å": {"Mo–Se": [2.51]}, "band_gap_eV": {"HSE06": 1.98, "screened hybrid": 2.44, "r²SCAN+rVV10": 1.57, "rev-vdW-DF2": 1.49, "r²SCAN+rVV10 with spin–orbit coupling": 1.46, "G₀W₀ from r²SCAN, on HSE06's structure": 2.18}, "valence_band_from_the_vacuum_eV": {"HSE06": -5.72, "screened hybrid": -5.99, "r²SCAN+rVV10": -5.58, "rev-vdW-DF2": -5.53, "r²SCAN+rVV10 with spin–orbit coupling": -5.48}, "static_screening_length_in_r²SCAN+rVV10_Å": 49.5, "carriers_trapped_by_the_perfect_sheet": {"about": "In the same cells and methods, the sheet with no defect was searched for a pair of holes or of electrons that traps itself, from joined atoms and broken bonds, and in HSE06 for a single carrier, from a few distortions. A positive depth means that they are lower trapped than in the band, and a negative one that the state is metastable. No barrier to trapping was calculated, and none of this was checked against a measurement.", "states": [{"carriers": "an electron", "structure_in_HSE06": "No bond is made or broken. The largest moment is 0.53 μB, on Mo.", "transition": "(0/-1)", "below_the_conduction_band_eV": {"HSE06": -0.29, "screened hybrid": -0.07}}]}, "formation_energy_eV_per_formula_unit": {"HSE06": -2.31, "r²SCAN+rVV10": -2.05, "rev-vdW-DF2": -1.85}}, "formation_energy_when_neutral_eV": {"from fcc Pt and solid Se (P3_121)": {"HSE06": 2.71, "r²SCAN+rVV10": 3.01, "rev-vdW-DF2": 2.72}, "on the two limits": "They are lower bounds, since a guest's own compounds with the host's elements may form first, which can raise them by several eV.", "Mo-rich, with Pt from fcc Pt": {"HSE06": 1.56, "r²SCAN+rVV10": 1.99, "rev-vdW-DF2": 1.8}, "Se-rich, with Pt from fcc Pt": {"HSE06": 2.71, "r²SCAN+rVV10": 3.01, "rev-vdW-DF2": 2.72}}, "charge_with_the_Fermi_level_at_mid_gap": {"HSE06": "0", "screened hybrid": "0", "r²SCAN+rVV10": "0", "rev-vdW-DF2": "0"}, "charges_stable_within_the_gap": {"HSE06": [0, -1], "screened hybrid": [1, 0, -1]}, "charge_transition_levels": [{"transition": "(+1/0)", "caution": "Some of these results are doubtful; see the notes after them.", "from_the_vacuum_eV": {"HSE06": -5.94, "screened hybrid": -5.9}, "above_the_valence_band_eV": {"HSE06": -0.21, "screened hybrid": 0.09}, "below_the_conduction_band_eV": {"HSE06": 2.19, "screened hybrid": 2.35}, "notes_on_the_results": {"caution": ["The defect overlaps its images, so this value depends on the cell's size."]}}, {"transition": "(0/-1)", "from_the_vacuum_eV": {"HSE06": -3.88, "screened hybrid": -3.89, "r²SCAN+rVV10": -3.95, "rev-vdW-DF2": -3.94, "r²SCAN+rVV10 with spin–orbit coupling": -3.96}, "above_the_valence_band_eV": {"HSE06": 1.84, "screened hybrid": 2.1, "r²SCAN+rVV10": 1.63, "rev-vdW-DF2": 1.59, "r²SCAN+rVV10 with spin–orbit coupling": 1.53}, "below_the_conduction_band_eV": {"HSE06": 0.14, "screened hybrid": 0.34, "r²SCAN+rVV10": -0.06, "rev-vdW-DF2": -0.1, "r²SCAN+rVV10 with spin–orbit coupling": -0.06}}], "agreement_of_the_methods": "HSE06, r²SCAN+rVV10 and rev-vdW-DF2 agree on the sign of the formation energy from the elements, and span 0.30 eV, or 10% of the largest. HSE06, screened hybrid, r²SCAN+rVV10 and rev-vdW-DF2 agree on its charge at mid-gap. From the vacuum, the 2 functionals' (+1/0) levels span 0.04 eV, or 2% of HSE06's gap. From the vacuum, the 4 functionals' (0/-1) levels span 0.07 eV, or 4% of HSE06's gap.", "states": [{"charge": 1, "method": "HSE06", "net_spin_μB": 1, "structure": "One Pt lies 0.09 Å outwards from a site of Se, with 3 Mo at 2.60 (×2) and 2.63 Å.", "largest_moments_μB": ["Mo 0.12", "Mo 0.12", "Mo 0.11", "Mo 0.05", "Mo 0.05", "Pt 0.05"], "Bader_charges_e": ["Pt -0.47"], "one_electron_levels_in_the_gap_eV": {"HSE06": ["1.63: up, empty, 63% on Mo, 23% on Se, 14% on Pt", "1.69: up, empty, 63% on Mo, 23% on Se, 13% on Pt", "0.22: down, empty, 73% on Mo, 23% on Se", "1.70: down, empty, 63% on Mo, 22% on Se, 14% on Pt", "1.75: down, empty, 65% on Mo, 22% on Se, 12% on Pt"]}, "charge_correction_eV": 0.71, "nearest_atoms": ["Pt 0.00 0.00 1.71", "Mo 1.69 0.98 -0.05", "Mo -1.63 1.00 -0.05", "Mo 0.05 -1.91 -0.05", "Se -1.59 -2.79 1.63", "Se -3.21 0.02 1.63", "Se 3.26 0.02 1.63", "Se 1.65 2.82 1.63", "Se 1.66 -2.80 1.64", "Se -1.60 2.84 1.64", "Se 0.03 0.02 -1.66"]}, {"charge": 0, "method": "HSE06", "net_spin_μB": 0, "structure": "One Pt lies 0.13 Å outwards from a site of Se, with 3 Mo at 2.62 Å.", "Bader_charges_e": ["Pt -0.49"], "one_electron_levels_in_the_gap_eV": {"HSE06": ["1.79 (×2): empty, 65% on Mo, 22% on Se, 13% on Pt"], "r²SCAN+rVV10 with spin–orbit coupling": ["1.22 (×2): empty", "1.31 (×2): empty"]}, "nearest_atoms": ["Pt 0.00 0.00 1.74", "Mo 0.00 -1.90 -0.06", "Mo 1.65 0.95 -0.06", "Mo -1.65 0.95 -0.06", "Se 1.62 -2.80 1.62", "Se -1.62 -2.80 1.62", "Se 3.23 0.00 1.62", "Se 1.62 2.80 1.62", "Se -3.23 0.00 1.62", "Se -1.62 2.80 1.62", "Se 0.00 0.00 -1.68"]}, {"charge": -1, "method": "HSE06", "net_spin_μB": 1, "structure": "One Pt lies 0.07 Å outwards from a site of Se, with 3 Mo at 2.59 and 2.62 (×2) Å.", "largest_moments_μB": ["Mo 0.46", "Mo 0.45", "Mo -0.20", "Pt 0.17", "Mo 0.05"], "Bader_charges_e": ["Pt -0.54"], "one_electron_levels_in_the_gap_eV": {"HSE06": ["0.11: up, filled, 70% on Mo, 22% on Se, 8% on Pt", "1.16: up, filled, 61% on Mo, 23% on Se, 16% on Pt", "1.90: up, empty, 73% on Mo, 19% on Se, 8% on Pt", "0.25: down, filled, 67% on Mo, 24% on Se, 9% on Pt"], "r²SCAN+rVV10 with spin–orbit coupling": ["0.14: filled", "0.21: filled", "0.26: filled", "1.14: filled", "1.38: empty", "1.43: empty"]}, "charge_correction_eV": 0.71, "nearest_atoms": ["Pt 0.00 0.00 1.68", "Mo 0.00 -1.93 -0.05", "Mo 1.72 0.90 -0.07", "Mo -1.73 0.90 -0.07", "Se 1.63 2.76 1.61", "Se -1.63 2.76 1.61", "Se -1.62 -2.82 1.62", "Se 1.62 -2.82 1.62", "Se 3.27 -0.04 1.63", "Se -3.27 -0.04 1.63", "Se 0.00 0.00 -1.67"]}], "run_times": ["r²SCAN+rVV10 single point in our DFT code (48 atoms): 16 s on 4 vCPUs (AMD EPYC).", "r²SCAN+rVV10 rough relaxations of the search, up to eight in turn, in our DFT code, 15 runs (48 atoms): 69 to 2,457 s each on 4 vCPUs (AMD EPYC, Intel Xeon).", "relaxations with a learned potential, and not DFT (48 atoms): 7 s on one shared H100.", "relaxations with the learned potential PET-MAD, and not DFT (48 atoms): 71 s on 16 vCPUs (AMD EPYC).", "r²SCAN+rVV10 single point in our DFT code, 4 runs (108 atoms): 47 to 152 s each on 16 vCPUs (AMD EPYC, Intel Xeon).", "r²SCAN+rVV10 relaxation in our DFT code, 7 runs (108 atoms): 116 to 404 s each on 16 vCPUs (Intel Xeon).", "HSE06 single point in our DFT code (108 atoms): 18 s on one H200.", "HSE06 relaxation in our DFT code, 6 runs (108 atoms): 120 to 2,255 s each on 16 vCPUs (AMD EPYC, Intel Xeon).", "HSE06 search for a lower electronic state in our DFT code, 3 runs (108 atoms): 44 to 47 s each on one H200.", "screened hybrid single point in our DFT code (108 atoms): 43 s on one H200.", "screened hybrid single point with a search for a lower electronic state in our DFT code, 3 runs (108 atoms): 51 to 166 s each on one H200.", "rev-vdW-DF2 single point in our DFT code (108 atoms): 30 s on 16 vCPUs (AMD EPYC).", "rev-vdW-DF2 relaxation with a search for a lower electronic state in our DFT code, 3 runs (108 atoms): 113 to 613 s each on 16 vCPUs (Intel Xeon).", "r²SCAN+rVV10 search for a lower electronic state in our DFT code, 2 runs (108 atoms): 594 to 599 s each on 16 vCPUs (AMD EPYC, Intel Xeon).", "r²SCAN+rVV10 spin–orbit single point in our DFT code (108 atoms): 20 s on one H200.", "r²SCAN+rVV10 spin–orbit single point with a search for a lower electronic state in our DFT code, 2 runs (108 atoms): 22 to 57 s each on one H200."]}